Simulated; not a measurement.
{"formula": "Na2CuV2O4F6·2H2O", "space_group": "P2_1/c", "property": "surface energy and band edges", "of": {"face": "(2 1 -1)", "termination": "O2F2, with OFH at 0.36 Å beneath it as cut"}, "method": {"name": "r²SCAN on a slab, with HSE06 for the band edges that are marked so", "program": "dft", "known_error": "Magnets with a gap are untested, and on ten faces of other crystals ionisation energies were on average 0.8 eV too low in r²SCAN and 0.4 eV off in HSE06, and up to 1.7 and 1.1 too low."}, "notes": ["The slab was started in the crystal's magnetic order, and no other was tried at the face.", "The band edges are the crystal's own, and leave out the face's states in the gap.", "The moments are sizes, for each element's outermost atoms, however deep those lie. Each is within a sphere whose radius is about 0.4 of its atom's shortest bond, so a change in that bond at the face changes the value by that alone.", "The slab's atoms weren't shaken in DFT, so any distortion that orders the orbitals at the face may have been missed. In our tests with a U on six faces whose ions have a choice of orbitals, shaking lowered two surface energies, by 12 and 23%.", "The slab is bare and stoichiometric. A learned potential (PET-OMat) chose its cut and starting positions, from which r²SCAN relaxed it, with its middle held. A reconstruction may have been missed.", "The remaining notes are on the crystal's structure and ground state.", "r²SCAN can choose the wrong magnetic order, or give one to a crystal that really has none."], "caution": "The crystal's structure or ground state is in some doubt; see the notes after the results.", "values": {"surface_energy_J_per_m2": 0.32, "ionisation_energy_eV": 6.71, "electron_affinity_eV": 5.42, "ionisation_energy_hse06_eV": 8.3, "electron_affinity_hse06_eV": 4.3, "gap_at_face_eV": 0.96, "empty_surface_states_below_conduction_bottom_eV": 0.33, "tensile_surface_stress_averaged_over_directions_N_per_m": 1.0, "outer_atoms_move_out_from_slab_middle_A": {"O": {"least": -0.08, "greatest": 0.17}, "F": {"least": -0.12, "greatest": 0.17}}, "moment_within_spheres_of_topmost_atoms_μB": {"Cu": 0.7}, "their_moment_within_spheres_in_the_crystal_μB": {"Cu": 0.71}}, "structure": {"cell": {"a": 8.105, "b": 5.248, "c": 10.224, "beta": 88.71}, "sites": [["Na", "4e", 0.4498, 0.0427, 0.836], ["Cu", "2a", 0, 0, 0], ["V", "4e", 0.2881, 0.5478, 0.995], ["O", "4e", 0.0413, 0.5845, 0.6909], ["O", "4e", 0.1379, 0.1355, 0.5362], ["O", "4e", 0.2021, 0.6729, 0.4516], ["H", "4e", -0.0143, 0.567, 0.2575], ["H", "4e", 0.1594, 0.6116, 0.7026], ["F", "4e", 0.3285, 0.0739, 0.3259], ["F", "4e", 0.3351, 0.6617, 0.1654], ["F", "4e", 0.4676, 0.2181, 0.5385]], "relaxed_in": "r²SCAN", "starting_structure": "a calculated one from the Materials Project", "slab": {"atoms": 252, "thickness_A": 18.3, "surface_cell": {"a": 11.49, "b": 13.26, "gamma": 69.6}}}, "ground_state": {"method": "r²SCAN", "program": "dft", "energy_above_hull_meV_per_atom": 0, "magnetic_order": "ferromagnetic", "kind_of_order_is_decided_in_this_method": false}, "notes_on_the_results": {"notes": ["The cut breaks 5.6 Na–F (2.24 to 2.49 Å), 2.8 Cu–O (1.93 to 2.25 Å), 2.8 V–F (2.07 to 2.19 Å) and 1.4 Na–O (2.57 Å) bonds per nm², besides 1.4 H···F (1.89 Å) and 1.4 H···O (2.00 Å) hydrogen bonds, for the two new faces together.", "The remaining notes are on the crystal's structure and ground state.", "The magnetic order is undecided, since the lowest states are too close to rank with confidence.", "Without a U, the gap in r²SCAN of a compound with moments on an open d shell can be several times too narrow."]}, "run_times": {"this_property": ["The learned potential PET-OMat, first guess at the structure, which DFT may not use (42 atoms): 9 s on 4 vCPUs (Intel Xeon).", "The learned potential PET-OMat, screening and relaxations of candidate slabs, 5 runs: from 10 s (at most 96 atoms) to 26 min (at most 200 atoms, 8 faces) on 16 vCPUs (AMD EPYC), summing to 49 min.", "r²SCAN relaxation in a fixed cell, 6 runs (spin-polarised, cell with vacuum): from 61 s (42 atoms, 8 k-points, 9 steps) to 8.4 min (252 atoms, 4 k-points, 14 steps) on 16 vCPUs, summing to 21 min.", "r²SCAN single point, 12 runs (spin-polarised): from 11 s (42 atoms, 24 k-points) to 6.7 min (168 atoms, 9 k-points, cell with vacuum) on 16 vCPUs, summing to 18 min.", "r²SCAN single point with band energies, 4 runs (spin-polarised): from 25 s (42 atoms, 18 k-points, bands at 1 k-point) to 9.1 min (252 atoms, 9 k-points, bands at 14 k-points, cell with vacuum) on 16 vCPUs, summing to 15 min.", "HSE06 single point with band energies (42 atoms, 18 k-points, bands at 3 k-points, spin-polarised): 79 s on 16 vCPUs (AMD EPYC).", "HSE06 single point, 3 runs (spin-polarised, cell with vacuum): from 77 s (42 atoms, 6 k-points) to 28 min (168 atoms, 4 k-points) on 16 vCPUs (AMD EPYC), summing to 32 min.", "Together these used 36 vCPU-hours.", "These runs were for 3 cuts of its faces together."]}}